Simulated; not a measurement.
{"step": "CH3CCH2* → CH3* + CH2C*", "face": "TiN(100)", "about": "Part of a network of reactions for the thermal atomic layer deposition of TiN on itself. The slab was cut from the crystal at rev-vdW-DF2's lattice (a = 4.230 Å), and is 6.4 Å thick, with its lowest 50% of atoms held and N and Ti outermost. In rev-vdW-DF2 it had the lowest surface energy of 6 endings with the film's own formula, of 6 low-index faces that aren't polar, each in its smallest cell. In rev-vdW-DF2's tests of this slab with Cl, CO and an adatom, a finer k-mesh than the energies' moved an energy of adsorption by up to 0.03 eV (1.4%), a wider cell (where the site was the same) by 0.010 eV (0.5%), and more held layers by 0.12 eV (6.2%), where the percentages are of those energies' mean size. Its low work function can bring the program's warning of density in the vacuum, but 7.5 Å more vacuum moved the energies of NH₃, NH₂ and Br by under 0.001 eV (0.1% of their binding). Vibrations are taken on a rigid slab, so by the reduced mass the stretch of a bond to one of its N, other than H's, can be a quarter or more too low.", "method": "Plane-wave PAW DFT in our DFT code. rev-vdW-DF2 made the structures and vibrations, from starts that learned potentials proposed, and r²SCAN+rVV10, optB88-vdW and RPBE are single points on those structures. optB88-vdW is close kin to rev-vdW-DF2, so their agreement shows little, and RPBE has no dispersion, so it binds large fragments too weakly. A star marks what is adsorbed. Each fragment is alone in its cell on a clean face, where a film that grows is crowded and rough. Energies are electronic, with no zero-point energy unless they say so. The slab is Ti48N48, with its lowest 48 atoms held, in a cell of 1.07 nm² by 25 Å, with a dipole correction. Its k-mesh is 2×2 shifted for structures and 3×3 for energies, which are extrapolated from a Gaussian smearing of 0.2 eV. Each energy had a search for lower electronic states. rev-vdW-DF2's also tested for a magnet, and the other methods have spin only where it found one. Wavenumbers are with the slab held still, so by the reduced mass the stretch of a bond to one of its atoms is too low, by up to about half where that atom is much the lighter. Reactants and products are each at their lowest found, and apart, from runs that aren't among those timed here. Atoms count as bonded within 1.22 times the sum of their covalent radii plus 0.1 Å, and hollows of different stacking aren't told apart.", "search": "The learned potential PET-MAD began 18 scans and 40 guesses with the bonds half made, and refined the lowest, which it also tried at 24 other places. Another learned potential climbed from 32 copies of the lowest tops. DFT tried 2 of the lowest paths, and a lower one may exist. Moves between sites and conformers are taken to be faster than the step. One calculator jumped between all these structures, which is the likely cause of any warning on its trajectory's energy.", "known_errors": ["Against 15 barriers of small molecules on Ru, Rh, Ir and NiAl, derived from measurements (three are those of functionals that match molecular beams, one of them RPBE), the mean absolute error was 0.41 eV (46% of the mean size) in rev-vdW-DF2, 0.50 (55%) in r²SCAN+rVV10, 0.35 (39%) in optB88-vdW and 0.16 (18%) in RPBE. On average rev-vdW-DF2 put the 7 from the gas 0.56 eV (77%) too low, the 5 splittings on the surface 0.29 eV (31%) too low and the 3 recombinations 0.28 eV (22%) too high. In rev-vdW-DF2, 29 differences between them of over 0.2 eV (0.87 on average) were 58% off, and 86% had the right sign. So rev-vdW-DF2 missed our pass mark (0.2 eV and 25%, with differences under 50% off and 85% right in sign). RPBE met it. Trends between faces are barely tested. No measured case had a halogen, a precursor or a large ligand, or was on Mo or a silicide.", "A random 162 steps were searched again on PET-MAD alone, about three times as hard and from another seed. In rev-vdW-DF2 its top was over 0.1 eV lower (about 14% of a typical barrier) in 24, and that much higher in 11. Only 10 of the lower ones were converged saddles that lead to the products, and those were at most 0.5 eV lower.", "As a test of the program alone, VASP made r²SCAN+rVV10 single points on the same structures for 1099 steps of smaller fragments without spin. Its barriers differed from our DFT code's by a mean 0.004 eV (0.6% of their mean size), and by at most 0.03."], "outcome": "The top is a saddle that was converged on DFT's forces, with a negative curvature along its mode. DFT relaxations from its two sides gave the structures before and after it. Those could stop at 0.05 eV/Å, so either may be a shelf and no true minimum.", "top_above_the_reactants_eV": {"rev-vdW-DF2": 1.44, "r²SCAN+rVV10": 1.46, "optB88-vdW": 1.54, "RPBE": 1.87, "range": "0.43 eV, 27% of their mean size (0.10 eV without RPBE)"}, "reaction_energy_eV": {"rev-vdW-DF2": 0.77, "r²SCAN+rVV10": 0.72, "optB88-vdW": 0.81, "RPBE": 0.99, "range": "0.27 eV, 33% of their mean size (0.09 eV without RPBE)", "signs": "agree"}, "rates": {"about": "By transition-state theory, at kT/h over the highest in free energy of the top and the two sides, with no tunnelling, diffusion or count of equivalent paths. Where two fragments meet, a constant is per site, and is to be multiplied by both coverages. The adsorbate's atoms vibrate harmonically on a rigid slab, with imaginary modes and those under 50 cm⁻¹ raised to that, which understates the entropy of what is loosely bound.", "°C": [200, 300, 400], "forward": {"rev-vdW-DF2_zero_point_change_to_the_top_eV": -0.07, "rev-vdW-DF2_prefactor_over_the_top_at_300_°C_per_s": "3.9e+11", "log10_rate_constant_per_s": {"rev-vdW-DF2": [-3.0, -0.4, 1.4], "r²SCAN+rVV10": [-3.3, -0.6, 1.2], "optB88-vdW": [-4.1, -1.3, 0.6], "RPBE": [-7.5, -4.2, -1.8], "range": [4.5, 3.8, 3.2], "range_without_RPBE": [1.1, 0.9, 0.8]}}, "backward": {"rev-vdW-DF2_zero_point_change_to_the_top_eV": 0.0, "rev-vdW-DF2_prefactor_over_the_top_at_300_°C_per_s": "5.5e+11", "log10_rate_constant_per_s": {"rev-vdW-DF2": [4.6, 5.9, 6.7], "r²SCAN+rVV10": [3.8, 5.2, 6.1], "optB88-vdW": [4.0, 5.4, 6.3], "RPBE": [2.4, 4.0, 5.1], "range": [2.2, 1.9, 1.6], "range_without_RPBE": [0.8, 0.7, 0.6]}}}, "in_rev-vdW-DF2": {"apart": {"CH3CCH2*": "C to 1 Ti", "CH3*": "C to 1 Ti", "CH2C*": "C to 1 N and 2 Ti; C to 1 Ti"}, "along_the_path": {"before": {"eV_against_the_top_on_the_structures_mesh": -0.97, "parting_C4–C5_Å": 1.53, "bonded": "C to 1 Ti; C to 1 N and 2 Ti"}, "top": {"eV_against_the_top_on_the_structures_mesh": 0.0, "parting_C4–C5_Å": 2.13, "bonded": "C to 1 Ti (×2); C to 1 N and 3 Ti"}, "after": {"eV_against_the_top_on_the_structures_mesh": -0.61, "parting_C4–C5_Å": 3.02, "bonded": "C to 1 Ti (×2); C to 1 N and 2 Ti"}}, "at_the_top": {"bonds_to_the_slab_Å": {"C1–Ti(s)": [2.31], "C4–N(s)": [1.41], "C4–Ti(s)": [2.12, 2.51, 2.66], "C5–Ti(s)": [2.33]}, "own_bonds_Å": {"C1–H2": 1.1, "C1–H3": 1.1, "C1–C4": 1.44, "C5–H6": 1.09, "C5–H7": 1.12, "C5–H8": 1.1}, "bader_charge_e": -0.58, "bader_charges_e": {"C1": -0.28, "H2": 0.0, "H3": -0.02, "C4": 0.06, "C5": -0.3, "H6": 0.01, "H7": -0.04, "H8": -0.01}, "work_function_eV": {"clean": 3.17, "with_it": 3.59}, "d_band_centre_of_the_bonded_atoms_when_clean_eV": 0.79, "largest_move_of_a_slab_atom_Å": 0.18, "wavenumbers_cm-1": "417i 136 205 247 255 335 390 448 576 583 685 745 821 1032 1126 1195 1357 1399 1408 2798 2922 3000 3037 3069", "structure_Å": "C1 0.00 0.00 2.05; H2 -0.59 -0.44 2.86; H3 1.04 0.21 2.35; C4 -0.69 0.96 1.22; C5 -0.62 2.82 2.27; H6 -1.43 2.44 2.91; H7 -0.79 3.92 2.17; H8 0.36 2.67 2.74; Ti(s) 0.23 -1.02 -0.01; Ti(s) -2.36 0.75 -0.07; Ti(s) -0.64 3.33 0.00; N(s) -0.16 1.20 -0.06"}}, "run_times": ["a search for a fragment's poses with the learned potential PET-MAD (104 atoms): 382 s on 16 vCPUs (AMD EPYC).", "a search for a step's saddles with the learned potential PET-MAD (104 atoms): 1,029 s on 16 vCPUs (AMD EPYC).", "rev-vdW-DF2 search for a saddle and its ends in our DFT code, with the learned potential PET-MAD choosing the steps (104 atoms): 587 s on 16 vCPUs (AMD EPYC).", "rev-vdW-DF2 relaxation of a slab in our DFT code (96 atoms): 72 s on 16 vCPUs (Intel Xeon).", "rev-vdW-DF2 single point on a slab in our DFT code, with a search for lower electronic states, 3 runs (96 to 104 atoms): 53 to 394 s each on 16 vCPUs (AMD EPYC, Intel Xeon).", "r²SCAN+rVV10 single point on a slab in our DFT code, with a search for lower electronic states, 2 runs (96 to 104 atoms): 141 to 243 s each on 16 vCPUs (AMD EPYC, Intel Xeon).", "optB88-vdW single point on a slab in our DFT code, with a search for lower electronic states, 2 runs (96 to 104 atoms): 53 to 58 s each on 16 vCPUs (AMD EPYC).", "RPBE single point on a slab in our DFT code, with a search for lower electronic states, 2 runs (96 to 104 atoms): 53 to 125 s each on 16 vCPUs (AMD EPYC, Intel Xeon).", "searches for saddles and their ends with a learned potential, and not DFT (104 atoms): 22 s on one shared H100.", "rev-vdW-DF2 force constants of an adsorbate by finite differences in our DFT code, 2 runs (104 atoms): 337 s each on 16 vCPUs (AMD EPYC)."]}